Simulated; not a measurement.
{"subject": "Diffusion of one Ta adatom on Cu(100) under 1.5% of biaxial compression", "series": ["Adatoms on Cu(100) under 1.5% of biaxial compression, in which the adatom changes", "Ta adatoms on Cu(100), under strain, in which the biaxial strain changes"], "substrate": "The cell has Cu₈₀ and one adatom, in 9.92 × 9.92 Å at 90°, and is 22.6 Å high. It was cut from the fcc crystal (a = 3.561 Å in r²SCAN+rVV10), with close-packed rows along x, and its lowest 32 atoms are held. The clean slab was relaxed in each semilocal method, also from one random shake, which found nothing lower by over 0.02 eV. No other reconstruction was tried, whatever the real face does.", "method": {"r²SCAN+rVV10": "Plane-wave PAW in the DFT code, with a cutoff of 450 eV (the middle of a smooth one), 3 × 3 k-points centred on Γ, Gaussian smearing of 0.15 eV extrapolated to zero, and a dipole correction. Spin is collinear, with a free moment. Each site and saddle is converged to 0.03 eV/Å on DFT's own forces, and each saddle's DFT curvature along its path is negative or nearly zero, unless a doubt says otherwise. Forces had an SCF tolerance of 1e-6 eV an atom, which is looser than the default. Each energy had the default, and the program's search for lower electronic states.", "PBEsol": "Converged in the same way at its own lattice constant (+0.1%), with a cutoff of 420 eV. Its points began at r²SCAN+rVV10's, and it had no search of its own for other sites or paths.", "RPBE": "Converged in the same way at its own lattice constant (+3.2%), with a cutoff of 420 eV. Its points began at r²SCAN+rVV10's, and it had no search of its own for other sites or paths.", "search": "The learned potential PET-MAD-S v1.6.0, corrected to this case's 21 r²SCAN+rVV10 points, proposed the structures. From 3 unlike places it found 1 site and traced 1 path between sites, and 2 exchanges with one surface atom, of which DFT followed the lowest if it came within about 0.6 eV of the hops. Every energy here is DFT's, but which sites a saddle joins, and the stability of each point in other directions, rest on that corrected potential.", "left_out": "The energies have no zero-point or thermal part, and no spin–orbit coupling. The cell is neutral, and the surface has no defects but those named."}, "known_errors": ["No measurement on a strained, capped, alloyed or partly covered metal was compared. Against 87 measured barriers on flat faces, mostly of metals, r²SCAN+rVV10's median error is 26% (0.08 eV), more often too high than too low, which misses our mark of 20%. Between cases that share an adatom or a substrate and differ by over 0.1 eV, it has the right order in 169 of 186 pairs, with a mean error of 47% of the mean difference. The measurements have errors too, and those of different laboratories sometimes differ severalfold. On the 67 that all three have, the median errors are 25% in r²SCAN+rVV10, 26% in PBEsol and 19% in RPBE.", "Against 26 measured adsorption energies of metal atoms, nearly all on metals, r²SCAN+rVV10's median error is 26% (0.53 eV; always guessing the measured median gives 15%), and it binds too strongly in 21. That misses our mark of 10%.", "A harder search from other starts, begun on another potential, was made for 24 random cases of this sort. It changed none of 31 barriers by over 0.03 eV, and 2 more had a value in only one of the searches. Rearranged structures are only met by chance, and it met one over 0.1 eV below the usual search's lowest in 1 of those cases. In one its lowest site was 1.6 eV (20%) higher.", "In 15 random cases on flat metals, two more layers with a finer k-mesh and more vacuum changed barriers by a mean of 0.01 eV (2% of their mean size) and at most 0.03 eV, and adsorption energies by a mean of 0.04 eV (1% or less of their mean size) and at most 0.14 eV. In 1 case the larger cell gave no barrier. In one more the two cells' lowest sites were unlike structures, 2.8 eV apart.", "In 11 random cases on flat metals, a wider cell changed barriers by a mean of 0.01 eV (3% of their mean size) and at most 0.07 eV, and adsorption energies by a mean of 0.04 eV (1% of their mean size) and at most 0.11 eV. In one more the two cells' lowest sites were unlike structures, 1.1 eV apart."], "meanings": "An adsorption energy is from the clean slab and the free atom, and is negative where the atom binds. A barrier for hopping is the highest saddle on the lowest route that was found from the adatom's lowest site to a copy of it, less that site's energy. A structure counts as rearranged, and not as a site, if an atom of the slab has left its place, or if the adatom lies over 2 Å below where it would touch the slab from above (by covalent radii).", "energies_eV": {"barrier for hopping, in the easiest direction": {"r²SCAN+rVV10": 0.725, "PBEsol": 0.798, "RPBE": 0.719}, "adsorption energy": {"r²SCAN+rVV10": -4.597, "PBEsol": -5.256, "RPBE": -3.822}, "energy after an exchange, from the adatom's lowest site": {"r²SCAN+rVV10": -1.448}}, "not_found": ["The barrier for exchange with a surface atom isn't given in r²SCAN+rVV10, PBEsol and RPBE, as r²SCAN+rVV10's lowest route slides a whole endless row of the surface, which only so small a cell allows. That route's top lies 0.81, 0.76 and 0.56 eV above the site."], "agreement_between_methods": ["The barrier for hopping spans 0.079 eV among these 3 methods, or 11% of their mean size.", "The adsorption energy spans 1.434 eV among these 3 methods, or 31% of their mean size.", "They agree on the sign of each energy that more than one of them gives."], "rates_per_second": {"about": "At 25, 100, 250 and 400 °C, for crossing one copy of that saddle from the site that its barrier counts from, by transition-state theory with no tunnelling or recrossing. Every method takes r²SCAN+rVV10's prefactors, which treat the adatom alone, on a held slab, as a quantum harmonic oscillator. The prefactors haven't been checked against measurements, and an error of 0.1 eV in a barrier changes a rate 49-fold at 25 °C and 5.6-fold at 400 °C.", "hopping, in the easiest direction": {"prefactor": "2.6e12, 2.6e12, 2.6e12, 2.6e12 (from vibrations of 2.8, 2.8 and 3.7 THz at the site, and 2.9 and 3.8 THz across the saddle)", "r²SCAN+rVV10": "1.5e0, 4.2e2, 2.7e5, 9.7e6", "PBEsol": "8.5e-2, 4.4e1, 5.4e4, 2.8e6", "RPBE": "1.8e0, 5.1e2, 3.1e5, 1.1e7", "fastest_over_slowest": "22, 12, 5.8, 3.9"}}, "routes_in_r²SCAN+rVV10": {"barrier for hopping, in the easiest direction": "Routes of this height span the whole plane. On the corrected potential one of them has 1 move, of 2.5 Å, and advances by (0.0, -2.5) Å."}, "sites_and_saddles_in_r²SCAN+rVV10": {"lowest site": {"place": "a fourfold hollow", "nearest_neighbours_A": "4 Cu at 2.45", "height_over_the_clean_slab's_outermost_atom_A": 1.69, "most_displaced_atom_of_the_slab": "Cu, by 0.07 Å", "adatom's_Bader_charge_e": 0.67, "adatom's_Hirshfeld_moment_muB": 1.27, "cell's_moment_muB": 1.56, "change_in_the_work_function_eV": -0.67, "atoms_around_the_adatom_A": "Ta 0.00 0.00 0.00; Cu -1.28 -1.28 -1.65; Cu 1.28 -1.28 -1.65; Cu 1.28 1.28 -1.65; Cu -1.28 1.28 -1.65; Cu 0.00 0.00 -3.46"}, "saddle of the hop": {"energy_over_the_lowest_site_eV": 0.725, "place": "a bridge", "nearest_neighbours_A": "2 Cu at 2.34", "height_over_the_clean_slab's_outermost_atom_A": 1.72, "most_displaced_atom_of_the_slab": "Cu, by 0.22 Å", "adatom's_Bader_charge_e": 0.62, "adatom's_Hirshfeld_moment_muB": 1.84, "cell's_moment_muB": 2.26, "change_in_the_work_function_eV": -0.53, "adatom's_rough_share_of_the_motion_along_the_path": 0.91, "atoms_around_the_adatom_A": "Ta 0.00 0.00 0.00; Cu 1.40 0.00 -1.87; Cu -1.40 0.00 -1.87; Cu 1.22 -2.40 -1.59; Cu -1.22 2.40 -1.59; Cu 1.22 2.40 -1.59; Cu -1.22 -2.40 -1.59; Cu 0.00 -1.25 -3.52; Cu 0.00 1.25 -3.52; Cu 3.75 0.00 -1.73; Cu -3.75 0.00 -1.73"}, "saddle of the exchange, whose barrier isn't given": {"nearest_neighbours_A": "1 Cu at 2.34, 2 Cu at 2.41, 1 Cu at 2.65, 1 Cu at 2.66", "height_over_the_clean_slab's_outermost_atom_A": 1.49, "most_displaced_atom_of_the_slab": "Cu, by 1.89 Å, with its neighbours 2 Cu at 2.27, 1 Ta at 2.34 Å", "adatom's_Bader_charge_e": 0.83, "adatom's_Hirshfeld_moment_muB": 0.94, "cell's_moment_muB": 1.12, "change_in_the_work_function_eV": -0.28, "adatom's_rough_share_of_the_motion_along_the_path": 0.05, "atoms_around_the_adatom_A": "Ta 0.00 0.00 0.00; Cu -2.29 0.00 -0.51; Cu 1.32 1.34 -1.50; Cu 1.31 -1.35 -1.50; Cu -1.15 -2.09 -1.16; Cu -1.15 2.10 -1.15; Cu -0.09 0.00 -3.08; Cu -2.49 0.00 -3.16; Cu 2.44 0.00 -3.27; Cu -0.01 -2.48 -3.30; Cu -0.01 2.49 -3.29; Cu 1.04 -3.74 -1.46; Cu 1.05 3.73 -1.46; Cu 3.70 -1.23 -1.51; Cu 3.70 1.23 -1.51"}, "end of the exchange": {"energy_over_the_lowest_site_eV": -1.448, "nearest_neighbours_A": "1 Cu at 2.52, 2 Cu at 2.53, 2 Cu at 2.59, 1 Cu at 2.61, 2 Cu at 2.63, 1 Cu at 2.68", "height_over_the_clean_slab's_outermost_atom_A": 0.21, "most_displaced_atom_of_the_slab": "Cu, by 2.58 Å, with its neighbours 1 Cu at 2.41, 2 Cu at 2.44, 1 Ta at 2.52 Å", "place": "in the place of the atom that it pushed out", "adatom's_Bader_charge_e": 1.12, "adatom's_Hirshfeld_moment_muB": 0.0, "change_in_the_work_function_eV": -0.13, "atoms_around_the_adatom_A": "Ta 0.00 0.00 0.00; Cu -1.41 1.40 1.55; Cu 2.52 0.09 -0.20; Cu -0.09 -2.52 -0.20; Cu -0.09 2.58 -0.13; Cu -2.58 0.09 -0.13; Cu 1.18 -1.18 -2.01; Cu 1.17 1.31 -1.96; Cu -1.31 -1.18 -1.96; Cu -1.29 1.29 -1.96; Cu 2.35 -2.35 -0.17; Cu 2.37 2.54 -0.17; Cu -2.54 -2.38 -0.17; Cu -2.59 2.58 -0.18; Cu -0.07 0.06 -3.80"}}, "clean_surface": {"work_function_eV": {"r²SCAN+rVV10": 4.64, "PBEsol": 4.67, "RPBE": 4.32}, "top_layer's_d_band_centre_from_the_Fermi_level_eV": {"r²SCAN+rVV10": {"Cu": -2.54}}}, "free_atom": {"moment_muB": {"r²SCAN+rVV10": 3.0, "PBEsol": 3.0, "RPBE": 3.0}}, "notes_on_the_results": {"doubts": ["The methods give the adatom unlike spins at its lowest site, with 1.3 μB in r²SCAN+rVV10, 0.1 μB in PBEsol and 1.1 μB in RPBE."]}, "run_times": ["r²SCAN+rVV10 relaxation of a bulk metal in the DFT code (1 atoms): 8 s on 8 vCPUs (AMD EPYC).", "r²SCAN+rVV10 relaxation of a clean slab (80 atoms): 369 s on 16 vCPUs (AMD EPYC).", "search for sites and paths on the learned potential PET-MAD-S v1.6.0 (81 atoms): 438 s on 8 vCPUs (AMD EPYC).", "r²SCAN+rVV10 single points that steer the search in the DFT code, 5 runs (81 atoms): 13 to 18 s each on one H100.", "search for sites and paths on the learned potential PET-MAD-S v1.6.0, corrected to the DFT points so far, 3 runs (81 atoms): 126 to 306 s each on 8 vCPUs (AMD EPYC, Intel Xeon).", "r²SCAN+rVV10 points that settle a minimum, and its search for lower states, in the DFT code, 2 runs (81 atoms): 42 to 45 s each on one H100.", "r²SCAN+rVV10 points that settle a saddle, and its search for lower states, in the DFT code, 3 runs (81 atoms): 37 to 59 s each on one H100.", "r²SCAN+rVV10 single point of a clean slab, with the search for lower states, in the DFT code (80 atoms): 516 s on 16 vCPUs (AMD EPYC).", "r²SCAN+rVV10 states of a free atom in the DFT code (1 atoms): 49 s on 8 vCPUs (AMD EPYC).", "r²SCAN+rVV10 single points for the adatom's vibrations in the DFT code, 2 runs (81 atoms): 36 to 40 s each on one H100.", "PBEsol relaxation of a bulk metal in the DFT code (1 atoms): 7 s on 8 vCPUs (AMD EPYC).", "PBEsol relaxation of a clean slab, 2 runs (80 atoms): 28 to 242 s each on 16 vCPUs (AMD EPYC).", "PBEsol single point of a clean slab, with the search for lower states, in the DFT code (80 atoms): 342 s on 16 vCPUs (AMD EPYC).", "PBEsol states of a free atom in the DFT code (1 atoms): 16 s on 8 vCPUs (AMD EPYC).", "PBEsol points that settle a minimum, and its search for lower states, in the DFT code (81 atoms): 49 s on one H100.", "PBEsol points that settle a saddle, and its search for lower states, in the DFT code, 2 runs (81 atoms): 46 to 47 s each on one H100.", "RPBE relaxation of a bulk metal in the DFT code (1 atoms): 6 s on 8 vCPUs (AMD EPYC).", "RPBE relaxation of a clean slab, 2 runs (80 atoms): 22 to 337 s each on 16 vCPUs (AMD EPYC).", "RPBE single point of a clean slab, with the search for lower states, in the DFT code (80 atoms): 310 s on 16 vCPUs (AMD EPYC).", "RPBE states of a free atom in the DFT code (1 atoms): 17 s on 8 vCPUs (AMD EPYC).", "RPBE points that settle a minimum, and its search for lower states, in the DFT code (81 atoms): 29 s on one H100.", "RPBE points that settle a saddle, and its search for lower states, in the DFT code, 2 runs (81 atoms): 42 to 54 s each on one H100."]}